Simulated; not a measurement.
{"formula": "Zr2Au", "space_group": "I4/mmm", "property": "vacancy", "of": {"defect": "Zr vacancy", "ends_as": "Au on Zr's site beside a vacancy of Au", "charge": 0}, "method": {"name": "r²SCAN supercell, relaxed in a fixed cell", "program": "dft", "known_error": "In 25 pure metals the vacancy's energy was 0.3 eV from the measured one on average and up to 1.1 eV off; no alloy or metallic compound was checked, and of magnetic compounds only two oxides, whose O vacancies were 0.3 and 0.9 eV too high."}, "notes": ["It is in a supercell of 48 atoms that repeats every 9.3 Å.", "In the compound the chemical potential of Zr is at most its element's, and wherever it is lower, the vacancy costs less by as much.", "The values leave out spin–orbit coupling."], "caution": "The crystal's structure or ground state is in some doubt; see the notes after the results.", "structure": {"cell": {"a": 3.297, "c": 11.667}, "sites": [["Zr", "4e", 0, 0, 0.3402], ["Au", "2a", 0, 0, 0]], "relaxed_in": "r²SCAN", "starting_structure": "a measured one from the Crystallography Open Database"}, "values": {"formation_energy_with_its_atom_put_in_its_element_eV": 2.36, "the_same_with_no_atom_moved_eV": 3.01, "element_as": "ω-Zr (space group P6/mmm, lower in r²SCAN than its usual form)", "change_of_net_moment_muB": 0.0}, "ground_state": {"method": "r²SCAN", "program": "dft", "energy_above_hull_meV_per_atom": 0, "magnetic_order": "none"}, "notes_on_the_results": {"notes": ["Relaxing moves the nearest atoms: 4 Au by between 2.79 Å inwards and 0.14 Å outwards; 8 Zr by between 0.18 Å inwards and 0.04 Å outwards. One Au atom moves into the empty site and leaves its own, so the defect is an antisite beside a vacancy of Au. The distances that shorten by 0.4 Å or more, to under 3.6 Å, are 2 Au–Zr from 5.16 to 2.96 Å, 1 Au–Zr from 3.97 to 3.03 Å, 1 Au–Zr from 6.12 to 3.06 Å, 2 Au–Zr from 5.54 to 3.20 Å and 1 Au–Au from 4.66 to 3.28 Å.", "A learned potential (PET-OMat) gave DFT its first guess, and found no other low minimum by pushing the atoms around this vacancy. The potential also relaxed nearby atoms of other elements into the empty site. Only its lowest result was a further starting structure for DFT, with one Au moved in from 3.0 Å away. That led to the lowest form. A form with the site still empty could persist behind a barrier, which wasn't calculated. Such a search can miss a still lower form. Also relaxed: the same site from its first guess, 0.50 eV higher (its largest move is Au's 0.32 Å).", "The remaining notes are on the crystal's structure and ground state.", "Learned potentials relaxed some other structures of this formula and put them higher, and DFT didn't calculate them, so one may still be lower."]}, "run_times": {"this_property": ["The learned potential PET-OMat, relaxations of a supercell with a vacancy (47 atoms, 1 defect position): 35 s on 16 vCPUs (AMD EPYC).", "r²SCAN relaxation in a fixed cell, 2 runs (47 atoms, 3×3×3 k-mesh, 8 steps): 58 to 66 s each on 16 vCPUs (AMD EPYC).", "r²SCAN single point, 7 runs: from 17 s (3 atoms, 2,400 k-points) to 2.1 min (47 atoms, 150 k-points) on 16 vCPUs (AMD EPYC), summing to 7.1 min.", "r²SCAN single point (3 atoms, 432 k-points): 6 s on 4 vCPUs (AMD EPYC).", "r²SCAN relaxation in a fixed cell, 2 runs (3×3×3 k-mesh): 96 s (48 atoms, 4 steps) and 1.9 min (47 atoms, 6 steps) on 16 vCPUs (Intel Xeon).", "r²SCAN single point, 3 runs (47 atoms): from 1.8 min to 4.9 min (both of those: 3×3×3 k-mesh, spin-polarised) on 16 vCPUs (Intel Xeon), summing to 11 min.", "Together these used 6.5 vCPU-hours.", "Its runs, timed or not, include those on the perfect crystal, but not any shared ones behind its element's energy.", "Besides those, the learned potential PET-OMat, relaxations with an atom of another element moved into the empty site: 3 min on 16 vCPUs (Intel Xeon), for 64 vacancies at once."]}}